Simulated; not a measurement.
{"formula": "KLiPbSe2", "space_group": "C2/m", "property": "band gap", "method": {"name": "HSE06, without phonons or spin–orbit coupling, but for the values that name the coupling", "program": "dft", "known_error": "In our tests on 56 compounds of Tl, Pb or Bi, HSE06 without spin–orbit coupling missed the measured gap by 0.5 eV on average, and was usually too wide."}, "notes": ["HSE06's band edges were sought on its k-mesh, at points where the ground state's bands lie at or near their edges, and where its own levels pointed to a narrower gap. So a place that symmetry doesn't fix is usually taken from those bands, and is only rough.", "The change that spin–orbit coupling makes to the gap is from HSE06 made self-consistent with it.", "In our tests on 16 gaps under 4 eV, HSE06 with the coupling was 0.2 eV narrower than measured on average, and it can be 1 eV narrower in an ionic crystal.", "Coordinates of k are in the reciprocal axes of the conventional cell."], "caution": "The crystal's structure or ground state is in some doubt; see the notes after the results.", "values": {"band_gap_eV": 2.04, "gap_type": "indirect", "valence_top_at": "near k = (1, 0.18, 0)", "conduction_bottom_at": "zone-boundary point k = (1, 0, 0)", "least_direct_gap_eV": 2.15, "least_direct_gap_at": "zone-boundary point k = (1, 0, 0)", "band_gap_with_spin_orbit_eV": 1.88, "least_direct_gap_with_spin_orbit_eV": 1.96}, "structure": {"cell": {"a": 15.182, "b": 4.343, "c": 8.814, "beta": 82.56}, "sites": [["K", "4i", 0.1954, 0, 0.201], ["Li", "4i", 0.1901, 0, 0.5794], ["Pb", "4i", 0.4648, 0, 0.2408], ["Se", "4i", 0.1355, 0, 0.8662], ["Se", "4i", 0.3632, 0, 0.5265]], "relaxed_in": "r²SCAN+rVV10", "starting_structure": "a calculated one from the Alexandria database"}, "ground_state": {"method": "r²SCAN+rVV10", "program": "dft", "energy_above_hull_meV_per_atom": 55, "band_gap_eV": 1.71, "band_gap_with_spin_orbit_eV": 1.54, "magnetic_order": "none"}, "notes_on_the_results": {"notes": ["At their nearest, the two edges' k-points lie 0.27 Å⁻¹ apart.", "The remaining notes are on the crystal's structure and ground state.", "The crystal's relaxation moved far from the starting structure."]}, "run_times": {"this_property": ["HSE06 single point with band energies, 2 runs (10 atoms): 13 s (15 k-points, bands at 3 k-points) and 16 s (36 k-points, bands at 4 k-points) on 16 vCPUs.", "HSE06+SOC single point with band energies (10 atoms, 15 k-points, bands at 3 k-points): 2.3 min on 16 vCPUs (Intel Xeon).", "Together these used 45 vCPU-minutes."]}}